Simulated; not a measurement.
{"formula": "Rb2BiAuCl6", "space_group": "P1", "property": "relaxed structure and formation energy", "method": {"name": "r²SCAN+rVV10", "program": "dft"}, "notes": ["The values with spin–orbit coupling rest on a further run, with no atom moved. All the others leave it out. In our tests on four compounds of Pb, formation energies lay 0.12 eV per atom below measured enthalpies on average without the coupling, and 0.03 below with it.", "The hull is built from a list of measured and predicted phases of these elements, in the same method. Most of those were relaxed by a learned potential and then loosely by DFT, which in a few left the potential's cell as it was.", "In our tests the cohesive energies of 22 transition metals missed by 0.4 eV per atom on average, and a compound carries its elements' errors in proportion.", "Without spin–orbit coupling, which lowers free atoms of Tl, Pb, Bi and Po, the cohesive energy is too high.", "A label such as Rb1 counts that element's sites, in the structure's order.", "The formation energy is relative to bcc Rb, rhombohedral Bi, fcc Au and Cl₂ molecules.", "Without spin–orbit coupling, the gap in r²SCAN+rVV10 of a compound of Pb, Bi or Po can be far wider than the real one, as it is in PbTe and Bi₂Te₃.", "With spin–orbit coupling a gap in r²SCAN+rVV10 is usually too narrow, so it needn't be nearer the real one than the gap without."], "caution": "Some of these results are doubtful; see the notes after them.", "values": {"formation_energy_eV_per_atom": -1.475, "energy_above_hull_meV_per_atom": 74, "cohesive_energy_eV_per_atom": 3.06, "band_gap_eV": 3.41, "gap_is_direct": false, "least_direct_gap_eV": 3.56, "density_g_per_cm3": 4.22, "volume_Å3_per_atom": 31.1, "magnetic_order": "none", "formation_energy_with_spin_orbit_eV_per_atom": -1.426, "band_gap_with_spin_orbit_eV": 2.69, "least_direct_gap_with_spin_orbit_eV": 2.86, "dimensions_of_bonding": 3, "is_polar": true, "nearest_neighbours_Å": {"Au–Cl": 2.28, "Bi–Cl": 2.57, "Rb–Cl": 3.25}, "neighbours": {"Rb1": "7 Cl (6 at 3.29 to 3.46 and 1 at 3.91 Å) and 1 Au at 3.64 Å [1 more Cl at 4.21 Å]", "Rb2": "8 Cl at 3.25 to 4.08 Å and 1 Au at 3.58 Å [2 more Cl at 4.28 to 4.37 Å]", "Bi": "6 Cl at 2.57 to 2.96 Å [BiCl₆ octahedron, uneven bonds, angles 76 to 98°]", "Au": "3 Cl (2 at 2.28 and 1 at 3.17 Å, the nearest two 174° apart) [AuCl₃, flat, with angles of 82, 95 and 174°; 1 more Cl at 3.44 Å]", "Cl1": "1 Bi at 2.58 Å and 2 Rb at 3.29 and 3.54 Å", "Cl2": "1 Bi at 2.69 Å and 3 Rb (1 at 3.27, 1 at 3.46 and 1 at 3.91 Å)", "Cl3": "1 Bi at 2.71 Å, 1 Au at 3.17 Å and 3 Rb (1 at 3.29, 1 at 3.33 and 1 at 4.08 Å)", "Cl4 and Cl6": "1 Au at 2.28 Å, 1 Bi at 2.90 to 2.96 Å and 2 Rb at 3.25 to 3.40 Å", "Cl5": "1 Bi at 2.57 Å and 3 Rb (1 at 3.40, 1 at 3.69 and 1 at 3.86 Å)"}, "lowest_mixture_of_other_formulas": [{"formula": "Rb2BiCl5", "space_group": "Pnma", "share_of_atoms": 0.622, "formation_energy_eV_per_atom": -1.843, "structure_is_from": "Alexandria"}, {"formula": "RbAuCl4", "space_group": "C2/c", "share_of_atoms": 0.2, "formation_energy_eV_per_atom": -1.184, "structure_is_from": "the Materials Project"}, {"formula": "RbBi2Cl7", "space_group": "P-1", "share_of_atoms": 0.111, "formation_energy_eV_per_atom": -1.485, "structure_is_by_analogy": true}, {"formula": "Au", "share_of_atoms": 0.067}], "energy_above_that_mixture_meV_per_atom": 74}, "structure": {"cell": {"a": 7.637, "b": 7.332, "c": 7.673, "alpha": 59.51, "beta": 62.54, "gamma": 90.7}, "sites": [["Rb", "1a", 0, 0, 0], ["Rb", "1a", 0.4728, 0.4467, 0.0072], ["Bi", "1a", 0.7657, 0.2302, 0.4763], ["Au", "1a", 0.2338, 0.5631, 0.4491], ["Cl", "1a", 0.0167, 0.017, 0.5555], ["Cl", "1a", 0.0485, 0.4705, -0.0011], ["Cl", "1a", 0.4563, 0.0332, 0.9417], ["Cl", "1a", 0.5689, 0.5654, 0.3269], ["Cl", "1a", 0.5684, -0.0366, 0.4549], ["Cl", "1a", 0.9053, 0.5609, 0.5358]], "relaxed_in": "r²SCAN+rVV10", "before_relaxation": {"source": "a calculated one from the Alexandria database", "space_group": "P1", "cell": {"a": 7.762, "b": 8.066, "c": 8.084, "alpha": 61.77, "beta": 61.68, "gamma": 88.47}, "sites": [["Rb", "1a", 0, 0, 0], ["Rb", "1a", 0.4655, 0.4429, 0.043], ["Bi", "1a", 0.7731, 0.3356, 0.4459], ["Au", "1a", 0.2215, 0.6287, 0.4329], ["Cl", "1a", 0.0179, 0.1316, 0.5254], ["Cl", "1a", 0.0688, 0.577, 0.02], ["Cl", "1a", 0.4627, 0.1421, 0.8739], ["Cl", "1a", 0.5592, 0.6413, 0.2983], ["Cl", "1a", 0.6407, 0.1245, 0.347], ["Cl", "1a", 0.8888, 0.6241, 0.5386]]}}, "notes_on_the_results": {"notes": ["DFT reaches this structure both by itself and after a learned potential has taken the relaxation's first steps. No distortion of lower symmetry was looked for, except any that an order of spins or orbitals brings, so the crystal may be unstable against one.", "The crystal's relaxation moved far from the starting structure.", "Through its 6 Cl, Bi shares corners with 3 Au. Through its 3 Cl, Au shares corners with 3 Bi. That count leaves out Rb.", "Another structure of this formula, one from the Materials Project in space group Fm-3m, lies 44 meV per atom above the crystal.", "No moments survive from a start with parallel spins.", "The band gap is indirect, from a point near k = (−0.23, 0.65, 0.2) to the zone-boundary point k = (0, 0.5, 0). The least direct gap lies at a point near k = (−0.02, 0.51, 0.1). Here k is in the reciprocal axes of the conventional cell."], "on_the_method": {"known_error": "On compounds with a large volume per atom in our tests, it missed measured formation enthalpies by 0.06 eV per atom and volumes by 1.7% on average. Its competing phases and elements may have used any of our builds. Put on one zero, their energies agreed within 0.13 meV per atom in nine of ten, but about one magnetic run in fifty ended in another state."}}, "run_times": {"relaxation_and_ground_state": ["The learned potential PET-MAD, first guess at the structure, which DFT may not use (10 atoms): 12 s on 4 vCPUs (Intel Xeon).", "r²SCAN+rVV10 single point, 2 runs (10 atoms, 3×3×3 k-mesh): 16 s and 29 s (spin-polarised) on 4 vCPUs (Intel Xeon).", "r²SCAN+rVV10 single point, 2 runs (10 atoms): 4 s (3×3×3 k-mesh, spin-polarised) and 7 s (5×5×5 k-mesh) on 16 vCPUs (AMD EPYC).", "r²SCAN+rVV10 relaxation, 3 runs (10 atoms, 3×3×3 k-mesh): from 6 s (2 steps) to 13 s (9 steps) on 16 vCPUs (Intel Xeon), summing to 30 s.", "r²SCAN+rVV10 single point with band energies, 2 runs (10 atoms, 36 k-points): 7 s (bands at 156 k-points) and 20 s (bands at 66 k-points) on 16 vCPUs.", "r²SCAN+rVV10 single point with band energies (10 atoms, 36 k-points, bands at 15 k-points): 21 s on 4 vCPUs (Intel Xeon).", "r²SCAN+rVV10+SOC single point with band energies, 2 runs (10 atoms, 3×3×3 k-mesh): 14 s (bands at 14 k-points) and 14 s (with a search for the band edges over many further k-points) on 16 vCPUs.", "Together these used 31 vCPU-minutes."]}}